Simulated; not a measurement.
{"formula": "C16H19ClFN", "space_group": "P-1", "property": "refractive index and optical absorption", "method": {"name": "r²SCAN+rVV10 by independent particles, moved to HSE06's gap, without excitons, local fields, phonons or spin–orbit coupling", "program": "dft", "known_error": "In our tests on three crystals of molecules or rare-gas atoms the refractive index was 6 to 9% too high, partly because their relaxed cells are denser than the measured ones."}, "notes": ["Local fields, which are strong in a molecule or a molecular ion, would lower the index most along its bonds, and can halve the birefringence.", "The onsets rest on HSE06's gap, which is too narrow in such crystals, and leave out excitons, which lower a real edge and so take back much of that error, or reverse it. In our two tests, that gap lay 0.3 and 0.4 eV above the measured edge of absorption.", "Coordinates of k are in the reciprocal axes of the conventional cell.", "The remaining notes are on the crystal's structure and ground state.", "In a crystal of molecules, the gap in r²SCAN+rVV10 was typically 35 to 45% narrower than by G₀W₀ in our tests."], "values": {"refractive_index_at_long_wavelengths": 1.71, "electronic_permittivity": 2.92, "refractive_index_at_589_nm": 1.74, "refractive_index_at_589_nm_by_polarisation": {"at 41° from b": 1.6, "at 11° from c": 1.8, "at 22° from a": 1.82}, "birefringence_at_long_wavelengths": 0.193, "birefringence_at_589_nm": 0.213, "abbe_number": 29, "onset_of_direct_absorption_at_1_per_μm_eV": 5.13, "onset_above_band_gap_eV": 0.03, "onset_of_direct_absorption_at_10_per_μm_eV": 5.41, "direct_absorption_at_589_nm_per_μm": 0, "efficiency_of_an_ideal_solar_cell_0.5_μm_thick_by_direct_absorption_percent": 0.0}, "structure": {"cell": {"a": 6.679, "b": 9.887, "c": 11.835, "alpha": 111.94, "beta": 90.13, "gamma": 104.13}, "sites": [["C", "2i", 0.0131, 0.1487, 0.3885], ["C", "2i", 0.0419, 0.0739, 0.2668], ["C", "2i", 0.0818, 0.332, 0.9536], ["C", "2i", 0.1073, 0.2596, 0.0312], ["C", "2i", 0.1105, 0.232, 0.6135], ["C", "2i", 0.147, 0.1563, 0.4827], ["C", "2i", 0.2059, 0.0072, 0.239], ["C", "2i", 0.2124, 0.4547, 0.8085], ["C", "2i", 0.2367, 0.4908, 0.6125], ["C", "2i", 0.2366, 0.3623, 0.881], ["C", "2i", 0.2856, 0.2116, 0.0331], ["C", "2i", 0.31, 0.0879, 0.4536], ["C", "2i", 0.34, 0.014, 0.3321], ["C", "2i", 0.3854, 0.6455, 0.6681], ["C", "2i", 0.4166, 0.315, 0.8841], ["C", "2i", 0.4383, 0.2377, 0.9583], ["H", "2i", 0.0469, 0.7547, 0.3789], ["H", "2i", 0.0594, 0.6334, 0.0506], ["H", "2i", -0.0114, 0.2415, 0.0904], ["H", "2i", 0.0647, 0.9335, 0.8057], ["H", "2i", 0.1148, 0.7993, 0.5886], ["H", "2i", 0.0556, 0.4695, 0.8074], ["H", "2i", 0.0757, 0.4972, 0.6103], ["H", "2i", 0.1369, 0.1676, 0.6667], ["H", "2i", 0.2275, 0.9485, 0.1442], ["H", "2i", 0.2719, 0.4369, 0.5188], ["H", "2i", 0.3074, 0.1557, 0.0935], ["H", "2i", 0.3229, 0.5658, 0.8484], ["H", "2i", 0.4034, 0.6943, 0.5987], ["H", "2i", 0.415, 0.0951, 0.5269], ["H", "2i", 0.4095, 0.382, 0.6732], ["H", "2i", 0.4674, 0.9615, 0.3095], ["H", "2i", 0.4224, 0.7997, 0.0398], ["H", "2i", 0.4601, 0.6604, 0.1709], ["H", "2i", 0.4632, 0.3572, 0.299], ["N", "2i", 0.2534, 0.3886, 0.6771], ["Cl", "2i", 0.2938, 0.5946, 0.3499], ["F", "2i", 0.3065, 0.7426, 0.7679]], "relaxed_in": "r²SCAN+rVV10", "starting_structure": "a measured one from the Crystallography Open Database"}, "ground_state": {"method": "r²SCAN+rVV10", "program": "dft", "energy_above_hull_meV_per_atom": 161, "magnetic_order": "none"}, "notes_on_the_results": {"notes": ["Every transition is moved up by 0.89 eV, which makes the least direct gap 5.10 eV, as in HSE06. That is also its band gap.", "The transition across r²SCAN+rVV10's least direct gap, at the zone-boundary point k = (0.5, 0, 0), is weak: its Kane energy 2|p|²/m is 0.25 eV, as a mean over polarisations. That is summed over the 2 transitions within about 0.03 eV of the lowest. The first transition at that point whose mean Kane energy is 1 eV or more lies 0.66 eV higher.", "Some polarisation reaches 1 per μm at 5.11 eV, and at 5.31 eV all of them do, a spread of 0.20 eV. The first polarisation lies at 33° from c and the last at 49° from b, 81° apart.", "Up to 12 eV, the mean ε₂, smoothed by 0.1 eV, has a peak of 6.4 at 6.0 eV.", "The remaining notes are on the crystal's structure and ground state.", "Its volume ends 8% smaller than in the measured structure from which it began. The calculation leaves out thermal and zero-point expansion."]}, "run_times": {"this_property": ["HSE06 single point with band energies (76 atoms, 12 k-points, bands at 7 k-points): 52 s on 32 vCPUs (Intel Xeon).", "r²SCAN+rVV10 single point with independent-particle optics (76 atoms, 30 k-points, 277 bands, k·p interpolation between the k-points): 98 s on 16 vCPUs (Intel Xeon).", "r²SCAN+rVV10 single point with independent-particle optics (76 atoms, 30 k-points, 1 k-point for the optics, 112 empty bands): 47 s on 16 vCPUs (Intel Xeon).", "Together these used 66 vCPU-minutes."]}}